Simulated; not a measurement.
{"formula": "Cr5Si3", "space_group": "I4/mcm", "property": "a calculation that gave no result", "of": {"calculation": "the phonons' Boltzmann equation", "settings": {"functional": "r2SCAN", "temperature": 300, "grain": 100}}, "method": {"name": "the phonons' Boltzmann equation, for the crystal as relaxed in r²SCAN", "program": "dft"}, "notes": ["The remaining notes are on the crystal's structure and ground state.", "A real form can lie above another if it is made at high pressure or temperature. DFT can also misrank two forms, as r²SCAN puts rutile above anatase, and hcp Co above bcc.", "r²SCAN puts the magnetic metals Cr, Fe and Co too low in energy beside many of their compounds, so one that has been made can seem unstable, most of all where that element is among its competing phases.", "r²SCAN can give a metal moments that are too large, or that the real one lacks, and can choose the wrong order."], "caution": "The crystal's structure or ground state is in some doubt; see the notes after the results.", "structure": {"cell": {"a": 9.172, "c": 4.637}, "sites": [["Cr", "4b", 0, 0.5, 0.25], ["Cr", "16k", 0.078, 0.2262, 0], ["Si", "4a", 0, 0, 0.25], ["Si", "8h", 0.1647, 0.6647, 0]], "relaxed_in": "r²SCAN", "starting_structure": "a measured one from the Crystallography Open Database"}, "ground_state": {"method": "r²SCAN", "program": "dft", "energy_above_hull_meV_per_atom": 26, "magnetic_order": "antiferromagnetic"}, "notes_on_the_results": {"notes": ["The conductivity isn't settled, since in 2 of the first 2 pairs of displaced supercells the electrons settled with other magnetic moments than the crystal's at rest. The supercells have other k-points and another smearing than the ground state, which can change a metal's moments too.", "The remaining notes are on the crystal's structure and ground state.", "The crystal lies 26 meV per atom above another structure of this formula, one built by analogy with a form of Mn₅Si₃, in space group P6_3/mcm.", "In its magnetic order, a distortion strains the crystal by up to 0.6% and shifts atoms by up to 0.04 Å, which is averaged out in the structure that is given."]}, "run_times": {"this_calculation": ["Drawing of randomly displaced supercells: 1 s on 4 vCPUs (AMD EPYC).", "r²SCAN single point, 4 runs (spin-polarised): from 2.2 min (48 atoms, 36 k-points) to 5.2 min (80 atoms, 18 k-points) on 16 vCPUs (AMD EPYC), summing to 15 min.", "Together these used 4.0 vCPU-hours."]}}